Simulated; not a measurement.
{"material": "amorphous SiO₂/largely crystalline HfO₂ with an oxide layer of 75% Ac and 25% Mg", "family": "dipole layers between amorphous silica and largely crystalline hafnia", "design": {"dopant": "Mg", "codopant": "Ac", "share": 75}, "added_cations_1e14_per_cm2": {"Ac": 5.44, "Mg": 1.81}, "method": "Learned potentials made this structure. NEP89 quenched the two films, and PET-MAD relaxed them, and then, with every mass set to 25 u, melted the middle of the stack at 5000 K, held it at 3200 K for 4.5 ps, cooled it to 1400 K in 9 ps and then to 100 K, and relaxed it. r²SCAN at 500 eV (PAW, Γ point, dipole correction) then relaxed it for up to 12 steps, towards 0.12 eV/Å. Atoms tagged 0 stayed where the potentials put them, and those tagged 2 moved as one body. The undoped stacks' and crystalline oxides' values were calculated beforehand in the DFT code, with the same PAW files. A threshold shift is the vacuum step of a blank, which is the same stack with a layer of HfO₂, less this stack's.", "check_against_measurements": "This method missed its check: for six elements, differences between mean shifts were 0.32 V off, where 0.25 was allowed and predicting no change gives 0.44. That supports a large change's direction, and not its size. The other quantities are unchecked. No measured shift was compared for Ac.", "limits": "There is no silicon channel, gate metal or fixed charge, and the layer was put at the interface by hand. The potentials have no explicit long-range electrostatics. PET-MAD's energies favour large dipoles more than r²SCAN's do, so it probably exaggerates differences between layers. The slab's free faces can set its gap. The melt's height is fixed by an assumed volume for each oxide, which the added thickness mostly repeats.", "note": "This is one small glass. Its step scatters from glass to glass by 0.6 to 1.2 V, depending on the layer, so only the mean of many is a prediction. A state's shares are as the DFT code divides it among the atoms, and another division would give other shares.", "zero_of_the_shifts": "The blank only adds HfO₂ to HfO₂, which should shift nothing, yet its vacuum step lies 0.26 ± 0.05 V from that of the stack with no layer, for an unknown cause. So the zero of these shifts is unsure by about that much, and those from the blank were mostly more negative than the measured ones.", "threshold_shift_of_all_cells_V": {"mean": -0.437, "standard_error": 0.076, "cells": 127, "mean_from_the_stack_with_no_layer": -0.168}, "r2SCAN": {"vacuum_step_hafnia_less_silica_eV": -0.817, "slab_gap_eV": 3.831, "highest_filled_state_shares": {"O": 0.93, "Si": 0.0, "Hf": 0.03, "Ac": 0.03, "Mg": 0.0}, "lowest_empty_state_shares": {"O": 0.67, "Si": 0.13, "Hf": 0.04, "Ac": 0.13, "Mg": 0.03}, "threshold_shift_V": -1.008, "largest_force_left_eV_per_angstrom": 0.047, "dopants": {"Ac": {"effective_coordination_number": 5.08, "oxygen_bond_angstrom": 2.497, "share_of_its_oxygens_on_Si": 0.5, "share_of_its_oxygens_on_Hf": 0.54}, "Mg": {"effective_coordination_number": 3.8, "oxygen_bond_angstrom": 2.004, "share_of_its_oxygens_on_Si": 0.75, "share_of_its_oxygens_on_Hf": 0.38}}, "Si_O_Si_bridges": 40, "oxygens_on_one_Si": 16, "O_O_bonds": 0}, "structure_from_the_learned_potentials": {"cell_angstrom": [10.5, 10.5, 29.0], "elements": "O Si O O O O O O Si Si O O O Si O O O Si O O Si O O O Si Si O Si Si Si Si O O O O O O Si Si O Si O Si O O O O O Si Si O O O Si O O O Si O O Si O Si O O Si Si O O O O O Hf O O O Hf O O O O O O O O O Hf O Hf O O O O O O O Hf O O O O O Hf O Hf O O O Hf O Hf Hf Hf O O O Hf O Hf Hf O O O Hf Hf O Hf O Hf O O Hf O O O Hf O Hf Hf Hf O Hf O O O O O Ac O Mg Mg Ac O Ac O O Ac O Ac O Ac O O", "tags": "1100001100011111010100011011000110001000100101011100010010010101011010002121112222112222121221221112211112122222121211112112212221221111121221111111111111111111111", "positions_angstrom": [[5.124, 5.714, 9.872], [0.8, 1.092, 9.173], [7.84, 9.416, 5.478], [8.157, 5.403, 7.267], [1.144, 0.239, 5.725], [3.814, 4.537, 5.465], [7.448, 8.854, 9.905], [6.744, 0.925, 9.55], [5.002, 1.686, 6.0], [2.759, 5.348, 6.428], [5.724, 2.92, 5.254], [4.885, 10.046, 12.76], [4.914, 9.591, 10.042], [4.584, 9.049, 11.542], [4.113, 4.028, 18.031], [3.068, 8.499, 11.812], [7.448, 3.324, 8.776], [9.756, 5.554, 10.918], [1.737, 1.59, 7.847], [9.829, 1.515, 12.218], [8.158, 5.497, 5.64], [0.932, 2.723, 5.527], [3.029, 6.828, 5.846], [9.373, 5.229, 9.407], [10.383, 8.547, 14.438], [9.995, 9.21, 8.53], [10.038, 8.475, 9.988], [0.017, 2.824, 11.611], [6.322, 9.556, 6.044], [4.019, 7.942, 6.462], [8.679, 4.283, 8.318], [0.89, 7.896, 13.288], [8.75, 6.823, 11.419], [1.177, 5.092, 6.327], [6.14, 9.698, 7.662], [0.122, 8.522, 5.482], [5.548, 7.702, 11.703], [4.744, 5.787, 8.324], [5.435, 4.437, 5.709], [9.903, 0.354, 8.58], [5.926, 1.133, 16.771], [5.652, 0.36, 5.384], [0.051, 3.935, 6.105], [6.416, 5.278, 12.274], [9.838, 3.474, 7.499], [4.939, 2.932, 9.867], [8.956, 8.503, 7.518], [1.445, 0.112, 10.25], [9.219, 0.264, 13.046], [6.121, 2.332, 8.961], [4.578, 7.365, 7.899], [5.369, 8.294, 5.63], [9.338, 4.465, 5.151], [8.643, 8.384, 10.886], [8.583, 6.984, 5.24], [2.973, 9.179, 6.371], [0.471, 2.523, 10.024], [1.333, 9.26, 6.329], [5.412, 1.902, 7.546], [0.799, 5.856, 11.2], [9.041, 8.372, 5.896], [4.766, 1.234, 17.954], [1.845, 1.586, 6.227], [8.819, 8.038, 14.362], [5.596, 4.886, 7.271], [5.28, 6.082, 11.545], [6.314, 9.891, 9.266], [3.397, 1.702, 5.818], [10.466, 10.189, 13.96], [3.217, 5.222, 8.011], [0.969, 8.95, 7.885], [6.674, 5.241, 5.01], [6.442, 7.783, 23.563], [8.686, 7.804, 18.426], [10.399, 6.044, 23.937], [2.399, 5.745, 14.418], [7.92, 9.75, 18.64], [2.257, 6.72, 16.96], [2.34, 9.54, 23.984], [5.145, 9.532, 23.933], [2.659, 4.285, 22.16], [10.44, 4.296, 21.974], [3.865, 9.622, 20.366], [10.056, 5.044, 14.395], [2.341, 6.034, 23.978], [7.915, 0.786, 22.172], [6.441, 0.783, 23.56], [7.587, 9.536, 23.99], [0.105, 4.451, 19.817], [10.446, 0.787, 21.977], [6.947, 4.05, 19.265], [10.391, 2.547, 23.927], [2.665, 0.785, 22.169], [0.902, 9.137, 18.891], [5.196, 7.777, 21.975], [7.918, 7.79, 22.179], [2.078, 8.76, 17.125], [1.386, 3.643, 18.557], [9.331, 0.785, 18.232], [5.188, 4.282, 21.967], [2.335, 2.539, 23.979], [7.066, 1.119, 19.465], [5.146, 0.64, 19.9], [5.001, 7.211, 14.513], [3.122, 7.42, 13.725], [10.448, 7.801, 21.984], [2.396, 0.319, 16.925], [7.912, 4.291, 22.167], [3.779, 6.034, 22.45], [7.582, 2.536, 23.978], [9.03, 6.04, 22.463], [1.191, 4.288, 23.557], [2.799, 2.278, 17.93], [5.194, 0.779, 21.972], [9.225, 9.58, 20.343], [5.144, 6.028, 23.929], [4.741, 7.867, 19.747], [4.27, 2.508, 20.286], [10.286, 7.722, 19.828], [7.815, 5.875, 18.401], [5.14, 2.535, 23.926], [6.799, 10.216, 16.959], [3.932, 6.033, 20.354], [1.197, 7.79, 23.567], [1.192, 0.789, 23.561], [9.302, 4.36, 18.143], [3.781, 9.536, 22.456], [7.587, 6.033, 23.988], [9.025, 2.54, 22.453], [5.925, 6.364, 18.873], [10.397, 9.548, 23.948], [3.776, 2.536, 22.449], [1.9, 1.256, 19.42], [6.994, 2.345, 16.886], [6.284, 9.226, 19.634], [8.152, 2.557, 18.529], [7.265, 5.83, 16.511], [6.437, 4.284, 23.555], [0.152, 0.633, 19.793], [9.034, 9.54, 22.468], [2.666, 7.788, 22.172], [5.009, 4.382, 19.768], [9.564, 2.521, 20.209], [9.047, 5.976, 20.297], [5.123, 0.934, 15.381], [0.399, 8.489, 15.961], [9.464, 4.109, 11.695], [2.969, 3.984, 10.505], [2.942, 8.904, 15.08], [1.236, 8.935, 11.311], [1.016, 5.225, 13.12], [2.756, 0.815, 14.716], [0.974, 6.209, 19.492], [6.394, 9.429, 14.507], [4.016, 8.236, 17.943], [3.753, 5.732, 12.008], [0.929, 4.916, 16.354], [2.292, 2.834, 16.056], [7.904, 5.758, 14.136], [8.901, 9.509, 11.995], [4.53, 6.12, 16.658], [7.914, 0.565, 13.853], [1.386, 3.297, 12.352]]}, "structure_after_r2SCAN": {"cell_angstrom": [10.5, 10.5, 29.0], "elements": "O Si O O O O O O Si Si O O O Si O O O Si O O Si O O O Si Si O Si Si Si Si O O O O O O Si Si O Si O Si O O O O O Si Si O O O Si O O O Si O O Si O Si O O Si Si O O O O O Hf O O O Hf O O O O O O O O O Hf O Hf O O O O O O O Hf O O O O O Hf O Hf O O O Hf O Hf Hf Hf O O O Hf O Hf Hf O O O Hf Hf O Hf O Hf O O Hf O O O Hf O Hf Hf Hf O Hf O O O O O Ac O Mg Mg Ac O Ac O O Ac O Ac O Ac O O", "tags": "1100001100011111010100011011000110001000100101011100010010010101011010002121112222112222121221221112211112122222121211112112212221221111121221111111111111111111111", "positions_angstrom": [[5.134, 5.698, 9.847], [0.79, 1.093, 9.165], [7.84, 9.416, 5.478], [8.157, 5.403, 7.267], [1.144, 0.239, 5.725], [3.814, 4.537, 5.465], [7.415, 8.781, 9.817], [6.757, 0.905, 9.543], [5.002, 1.686, 6.0], [2.759, 5.348, 6.428], [5.724, 2.92, 5.254], [4.677, 10.014, 12.642], [4.878, 9.589, 9.961], [4.483, 8.999, 11.423], [3.892, 3.867, 17.892], [2.997, 8.363, 11.597], [7.448, 3.324, 8.776], [9.74, 5.515, 10.907], [1.737, 1.59, 7.847], [9.673, 1.461, 12.065], [8.158, 5.497, 5.64], [0.932, 2.723, 5.527], [3.029, 6.828, 5.846], [9.39, 5.24, 9.377], [10.258, 8.515, 14.281], [9.995, 9.21, 8.53], [10.011, 8.504, 9.999], [-0.07, 2.764, 11.55], [6.322, 9.556, 6.044], [4.019, 7.942, 6.462], [8.679, 4.283, 8.318], [0.798, 7.937, 13.119], [8.747, 6.795, 11.37], [1.177, 5.092, 6.327], [6.14, 9.698, 7.662], [0.122, 8.522, 5.482], [5.513, 7.7, 11.621], [4.744, 5.787, 8.324], [5.435, 4.437, 5.709], [9.903, 0.354, 8.58], [5.72, 0.948, 16.636], [5.652, 0.36, 5.384], [0.051, 3.935, 6.105], [6.41, 5.252, 12.175], [9.838, 3.474, 7.499], [4.946, 2.917, 9.868], [8.956, 8.503, 7.518], [1.441, 0.12, 10.245], [9.056, 0.262, 12.97], [6.126, 2.319, 8.971], [4.578, 7.365, 7.899], [5.369, 8.294, 5.63], [9.338, 4.465, 5.151], [8.583, 8.35, 10.853], [8.583, 6.984, 5.24], [2.973, 9.179, 6.371], [0.425, 2.522, 9.967], [1.333, 9.26, 6.329], [5.412, 1.902, 7.546], [0.794, 5.737, 11.207], [9.041, 8.372, 5.896], [4.574, 1.052, 17.827], [1.845, 1.586, 6.227], [8.711, 7.981, 14.198], [5.596, 4.886, 7.271], [5.259, 6.073, 11.502], [6.308, 9.876, 9.256], [3.397, 1.702, 5.818], [10.329, 10.166, 13.828], [3.217, 5.222, 8.011], [0.969, 8.95, 7.885], [6.674, 5.241, 5.01], [6.216, 7.585, 23.416], [8.459, 7.615, 18.279], [10.172, 5.846, 23.79], [2.334, 5.687, 14.34], [7.692, 9.564, 18.498], [2.074, 6.634, 16.871], [2.114, 9.343, 23.837], [4.919, 9.334, 23.786], [2.432, 4.087, 22.013], [10.213, 4.098, 21.826], [3.643, 9.426, 20.233], [9.986, 4.924, 14.346], [2.115, 5.837, 23.831], [7.688, 0.588, 22.025], [6.214, 0.586, 23.413], [7.36, 9.339, 23.843], [-0.14, 4.239, 19.685], [10.219, 0.59, 21.83], [6.725, 3.849, 19.142], [10.164, 2.35, 23.78], [2.438, 0.588, 22.022], [0.682, 8.96, 18.755], [4.969, 7.58, 21.828], [7.691, 7.592, 22.032], [1.934, 8.648, 16.957], [1.151, 3.405, 18.48], [9.112, 0.593, 18.089], [4.962, 4.084, 21.82], [2.108, 2.342, 23.832], [6.854, 0.913, 19.343], [4.932, 0.445, 19.759], [4.886, 7.131, 14.336], [3.017, 7.337, 13.574], [10.221, 7.604, 21.837], [2.222, 0.214, 16.794], [7.685, 4.094, 22.02], [3.553, 5.837, 22.303], [7.356, 2.339, 23.831], [8.803, 5.842, 22.316], [0.965, 4.091, 23.41], [2.598, 2.083, 17.801], [4.968, 0.581, 21.825], [8.996, 9.377, 20.202], [4.918, 5.83, 23.782], [4.519, 7.68, 19.59], [4.043, 2.315, 20.141], [10.061, 7.536, 19.654], [7.582, 5.675, 18.287], [4.913, 2.338, 23.779], [6.58, 10.022, 16.817], [3.691, 5.849, 20.22], [0.97, 7.592, 23.42], [0.965, 0.591, 23.414], [9.074, 4.161, 18.006], [3.554, 9.338, 22.308], [7.36, 5.835, 23.841], [8.798, 2.343, 22.306], [5.696, 6.154, 18.762], [10.17, 9.35, 23.801], [3.549, 2.338, 22.302], [1.685, 1.035, 19.295], [6.797, 2.144, 16.784], [6.065, 9.033, 19.501], [7.94, 2.363, 18.406], [7.039, 5.67, 16.409], [6.21, 4.087, 23.408], [-0.058, 0.417, 19.635], [8.807, 9.343, 22.32], [2.439, 7.59, 22.025], [4.777, 4.21, 19.608], [9.319, 2.328, 20.092], [8.812, 5.792, 20.17], [4.951, 0.812, 15.233], [0.259, 8.424, 15.801], [9.396, 4.061, 11.638], [2.927, 3.951, 10.484], [2.819, 8.789, 14.968], [1.185, 8.92, 11.268], [0.959, 5.036, 13.121], [2.587, 0.736, 14.546], [0.699, 5.998, 19.267], [6.295, 9.328, 14.318], [3.864, 8.109, 17.798], [3.739, 5.699, 11.957], [0.778, 4.792, 16.358], [2.134, 2.722, 15.944], [7.826, 5.643, 14.07], [8.653, 9.505, 11.947], [4.355, 5.972, 16.457], [7.789, 0.611, 13.812], [1.308, 3.152, 12.326]]}, "run_times": ["melt and quench of 2 cells with the learned potential PET-MAD, 64 runs (163 atoms): 2,132 to 4,833 s each on 4 vCPUs (AMD EPYC, Intel Xeon).", "r²SCAN relaxation, 127 runs (163 atoms): 269 to 2,180 s each on 16 vCPUs (AMD EPYC, Intel Xeon).", "HSE06 single point, 4 runs (163 atoms): 701 to 1,604 s each on 16 vCPUs (AMD EPYC, Intel Xeon)."]}